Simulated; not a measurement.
{"capacitor": "A film of wurtzite AlN (0001), 8 cation planes thick, at the polar bulk's lattice, between Hf(0001) electrodes", "model": "It's a periodic stack at 0 K, which starts as one domain with abrupt, coherent interfaces, though the search may move their outermost anions. One slab of the electrode joins the film's top to the next image's bottom, which shorts the capacitor. The cell's area is 8.3 Å², each plane has 1 of the film's cations, and the electrodes are strained onto it. Unless a change is named, the film starts stoichiometric, in whole bilayers. Polarisation is counted from the flat, layered form's, so it points to the metal-polar face.", "method": "Plane-wave PAW DFT in VASP 6.6.1 at 520 eV, with 16 irreducible k-points, Gaussian smearing of 0.15 eV and no spin. For each face the learned potential PET-MAD proposed structures, from a basin-hopping search of the registry and the outermost atoms' places, at one orientation of the electrode. The whole stack's atoms and its third cell vector were then relaxed in r²SCAN+rVV10, with PET-MAD proposing the steps. Every other method is a single point on that structure. A barrier is the distance from the Fermi level to the film's band edge, extrapolated to its outermost cations along the straight line of the electrostatic potential at its middle's atoms, whose slope is the field. In a polar (001) fluorite that line is fitted with a tail from each face, which falls to 31% a plane, so its field is the one that the middle would have without the faces' distortions. r²SCAN+rVV10's edges are those of a crystal that repeats the film's middle, on a Γ-centred mesh and without spin–orbit coupling. Each other method's edges are those, moved by its difference from r²SCAN+rVV10 in the bulk. r²SCAN+rVV10, PBEsol, LDA and RPBE, whose gaps are too small, are each self-consistent in the whole stack, as is TASK, whose gap is wider. The values with HSE06's edges keep r²SCAN+rVV10's potential and Fermi level in the stack. The polarisation is the Berry phase of the crystal that repeats the middle, and the displacement field adds the electrons' response to the film's field, by PBEsol's optical permittivity. A layer's offset is null where it lacks a fifth or more of the bulk's anions. A contact is a pair within 1.2 times the sum of its covalent radii, and isn't a bond where anions lie between two metals.", "known_errors": "These ideal interfaces miss our marks against measured ones, which are rough, oxidised and full of defects. Our 52 barriers with HSE06's edges are a mean of 0.6 eV (28%) off, counting three that we couldn't calculate as wholly wrong, and their changes between electrodes 0.47 eV (94%), with 71% of signs right. In GaN the Fermi level always came out too near the valence band, by up to 1.2 eV. In our own tests, HSE06 in the whole stack differed from its edges alone by a mean of 0.15 eV, and by up to 0.7 (25%). An electrode twice as thick moved two stacks' barriers by up to 0.07 eV (3%), and Quantum ESPRESSO matched VASP's PBEsol barriers to a mean of 0.01 eV (under 1%). The barriers' changes on switching also miss our mark. Eight are a mean of 0.7 eV (130%) from measured ones, which is worse than guessing no change. SrRuO₃'s screening length on BaTiO₃ is 2.1 and 3.4 times two measured ones. An electrode twice as thick moved two stacks' changes by 0.05 eV (14 and 10%). Faces of nearly the same energy can have very different barriers, and the search can miss a lower one. Between HfO₂, Hf₀.₅Zr₀.₅O₂ and ZrO₂ on one electrode, beyond the usual shift between those films, 30% of the barriers differed by over 0.25 eV (14% of their mean), and the worst by 2.5 eV, which can reverse the change on switching. So such a difference may come from the face that was found, and not from the film or electrode.", "numerical_checks": "The relaxation took 3 DFT points, and left a largest force of 0.024 eV/Å. A single point with spin ended with no moment over 0.05 µB. A finer k-mesh moves PBEsol's barriers by up to 0.025 eV (0.6% of its gap), and the voltage across the film from 0.397 to 0.368 V (by 7%).", "doubts": ["Some of these results are doubtful; see the notes after them."], "the_film's_bulk": {"lattice": "stress-free", "atoms_in_its_cell": 4, "that_cell's_r²SCAN+rVV10_edges_A": [3.101, 3.101, 4.968], "angles_deg": [90.0, 90.0, 120.0], "gaps_eV": {"r²SCAN+rVV10": 4.93, "PBEsol": 4.22, "LDA": 4.32, "RPBE": 4.34, "TASK": 6.01, "HSE06": 5.67}, "the_polar_phase's_r²SCAN+rVV10_polarisation_across_the_film_uC_per_cm2": 135.2, "its_PBEsol_optical_permittivity": 4.7}, "the_electrodes": {"crystal": "hcp Hf", "face": "Hf(0001)", "r²SCAN+rVV10_bulk_a_b_c_A": [3.184, 3.184, 5.018], "principal_strains_to_fit_the_film_percent": [-2.6, -2.6], "atomic_planes": 4, "atoms_in_its_first_plane": {"Hf": 1}}, "on_switching": {"about": "The downward state is the upward one inverted. Each polarity has its own lowest interfaces, so these include any change in their bonding or registry, which a real electrode may not follow. The effective screening length is ε₀ times the barrier's change over the displacement field's, and is negative where that bonding outweighs the imperfect screening.", "either_electrode": {"electron_barrier_with_the_polarisation_pointing_away_less_towards_it_eV": {"r²SCAN+rVV10": -0.41, "PBEsol": -0.4, "LDA": -0.39, "RPBE": -0.39, "TASK": -0.44, "the_methods_agree_in_sign": "yes", "PBEsol_on_a_finer_k-mesh": -0.37}, "r²SCAN+rVV10_effective_screening_length_A": -0.013}}, "polarised_upwards": {"outcome": "It stays polar, with 101% of the bulk's polarisation across its middle.", "between_the_outermost_cation_planes_A": 17.43, "barriers_at_the_bottom_and_top_eV": {"HSE06's edges on r²SCAN+rVV10's line-up": {"for_electrons": [2.48, 2.89], "for_holes": [3.2, 2.79]}, "r²SCAN+rVV10": {"for_electrons": [2.39, 2.8], "for_holes": [2.55, 2.14]}, "PBEsol": {"for_electrons": [1.94, 2.33], "for_holes": [2.3, 1.9]}, "LDA": {"for_electrons": [2.01, 2.4], "for_holes": [2.32, 1.94]}, "RPBE": {"for_electrons": [2.04, 2.43], "for_holes": [2.32, 1.92]}, "TASK": {"for_electrons": [3.13, 3.57], "for_holes": [2.89, 2.45]}, "PBEsol_on_a_finer_k-mesh": {"for_electrons": [1.96, 2.33], "for_holes": [2.27, 1.91]}}, "upward_field_in_the_film_MV_per_cm": {"r²SCAN+rVV10": 2.4, "PBEsol": 2.3, "LDA": 2.2, "RPBE": 2.3, "TASK": 2.5}, "r²SCAN+rVV10_in_the_middle": {"upward_polarisation_of_its_structure_at_no_field_uC_per_cm2": 136.4, "upward_displacement_field_uC_per_cm2": 137.4, "strain_across_the_film_percent": 0.1}, "r²SCAN+rVV10_cation_planes_from_the_bottom": {"height_A": [0.0, 2.49, 4.97, 7.46, 9.95, 12.43, 14.92, 17.43], "cations'_offset_above_their_layer's_anions_A": [3.55, 0.58, 0.6, 0.59, 0.59, 0.59, 0.59, 0.62], "that_offset_in_the_bulk_A": [0.59, 0.59, 0.59, 0.59, 0.59, 0.59, 0.59, 0.59], "states_at_the_Fermi_level_per_eV_and_cation": [0.062, 0.0042, 0.00027, 3.1e-05, 8.1e-05, 0.00064, 0.0054, 0.015], "cations'_mean_Bader_charge_e": [0.22, 2.4, 2.4, 2.4, 2.4, 2.4, 2.4, 1.59]}, "r²SCAN+rVV10_interfaces": {"bottom": {"outermost_cations_to_the_electrode's_first_plane_A": 2.22, "that_plane's_buckling_A": 0.0, "outermost_non-metals'_heights_beyond_those_cations_A": {"N": [3.55]}, "contacts_from_the_film_to_the_electrode": [{"pair": "N–Hf", "per_nm2": 72.1, "shortest_and_mean_A": [2.21, 2.22]}, {"pair": "Al–Hf", "per_nm2": 36.0, "shortest_and_mean_A": [2.85, 2.85]}], "this_face_has_reacted": "The electrode took 1 of the film's N in each cell, against 1 of its cations in a plane.", "Bader_charge_of_the_electrode's_nearer_half_e_per_nm2": 27.17, "outermost_non-metals'_mean_Bader_charges_e": {"N": -1.85}, "search": "Of 192 structures relaxed on PET-MAD, no other was distinct and low enough to try in DFT."}, "top": {"outermost_cations_to_the_electrode's_first_plane_A": 2.44, "that_plane's_buckling_A": 0.0, "outermost_non-metals'_heights_beyond_those_cations_A": {"N": [-0.62]}, "contacts_from_the_film_to_the_electrode": [{"pair": "Al–Hf", "per_nm2": 36.0, "shortest_and_mean_A": [3.02, 3.02]}], "Bader_charge_of_the_electrode's_nearer_half_e_per_nm2": 2.7, "outermost_non-metals'_mean_Bader_charges_e": {"N": -2.42}, "search": "Of 192 structures relaxed on PET-MAD, no other was distinct and low enough to try in DFT."}}, "r²SCAN+rVV10_structure": {"formula": "Al8N8Hf4", "cell_A": [[3.101, 0.0, 0.0], [-1.55, 2.685, 0.0], [-0.094, -0.068, 29.876]], "atoms_x_y_z_A": "Hf 1.53 2.68 -4.86; N -0.03 1.78 -3.55; Hf 1.51 0.88 -2.22; Al 1.52 2.67 0.00; N 1.52 2.67 1.90; Al 1.52 0.87 2.49; N 1.52 0.87 4.38; Al 1.52 2.67 4.97; N 1.52 2.67 6.87; Al 1.52 0.88 7.46; N 1.52 0.88 9.35; Al 1.52 2.67 9.95; N 1.53 2.67 11.84; Al 1.53 0.88 12.43; N 1.53 0.88 14.32; Al 1.53 2.67 14.92; N 1.52 2.67 16.81; Al 1.52 0.88 17.43; Hf 1.52 2.67 19.86; Hf 1.48 0.86 22.38"}}, "notes_on_the_results": {"doubts": ["In this stack, the bottom face reacted in the search and isn't abrupt, as the electrode took 1 of the film's N in each cell, against 1 of its cations in a plane."]}, "run_times": ["r²SCAN+rVV10 relaxation of the film's bulk crystal in VASP (4 atoms): 126 s on 32 vCPUs (AMD EPYC).", "r²SCAN+rVV10, PBEsol, LDA, RPBE, TASK band edges of the film's bulk crystal in VASP (4 atoms): 22 s on 32 vCPUs (AMD EPYC).", "HSE06 band edges of the film's bulk crystal in VASP (4 atoms): 49 s on 32 vCPUs (AMD EPYC).", "r²SCAN+rVV10 Berry phases and PBEsol optical permittivity of the film's bulk crystal in VASP (4 atoms): 206 s on 32 vCPUs (Intel Xeon).", "r²SCAN+rVV10 relaxation of an electrode's bulk crystal in VASP (2 atoms): 401 s on 16 vCPUs (AMD EPYC).", "search for an interface's structure with the learned potential PET-MAD, 2 runs (12 atoms): 71 to 75 s each on 32 vCPUs (AMD EPYC).", "first relaxation of a capacitor with the learned potential PET-MAD (20 atoms): 15 s on 8 vCPUs (AMD EPYC).", "r²SCAN+rVV10 relaxation of a capacitor in VASP, with steps from PET-MAD (20 atoms): 281 s on 32 vCPUs (Intel Xeon).", "r²SCAN+rVV10 single point of a capacitor in VASP, with Bader charges by critic2 (20 atoms): 68 s on 32 vCPUs (Intel Xeon).", "PBEsol, LDA, RPBE single points of a capacitor in VASP (20 atoms): 69 s on 32 vCPUs (AMD EPYC).", "PBEsol single point of a capacitor in VASP (20 atoms): 66 s on 32 vCPUs (Intel Xeon).", "r²SCAN+rVV10 single point of a capacitor with spin in VASP (20 atoms): 200 s on 32 vCPUs (AMD EPYC).", "TASK single point of a capacitor in VASP (20 atoms): 82 s on 32 vCPUs (Intel Xeon).", "r²SCAN+rVV10 band edges and Berry phase of a crystal that repeats the film's middle in VASP (4 atoms): 52 s on 32 vCPUs (Intel Xeon)."]}